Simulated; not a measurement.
{"material": "amorphous BaO on InAs", "family": "amorphous insulators on silicon, germanium and other cubic channels", "design": {"channel": "InAs", "host": "Ba", "guest": null, "share": 0.2, "nitrogen": 0}, "what": "band alignment of amorphous BaO and InAs(001), as the mean of 10 stacks", "method": "A stack is periodic, with two abrupt interfaces on InAs(001), and has no native oxide, interlayer or hydrogen. No fixed charge is added. Both of the channel's faces end in In. The insulator has just enough extra anions to take the electrons of the faces' cut bonds. The insulator was melted and quenched between the faces by the learned potential PET-MAD, with every mass set to 25 u, under restraints that keep the channel whole, its back bonds free of anions, the anions apart and the film unpolarised. Then r²SCAN relaxed it for up to about eight steps at one k-point, with the channel's inner planes held, and lined up the two sides by the potentials at their atoms. The insulator's edges are medians over 4 cells of the glass alone, which PET-MAD quenched and r²SCAN relaxed. They are from PBE0 with 1/ε∞ of exact exchange, in one snapshot of PET-MAD's zero-point and 300 K vibrations. The channel's edges are HSE06's at r²SCAN's lattice, with the valence edge raised as spin–orbit coupling raises r²SCAN's. The code is our DFT code, but for the channel's lattice and spin–orbit shift and the glass's ε∞, which are VASP's. VASP is version 6.6.1, in our patched build r9 for the channel, and our patched build r10 for the permittivity. Stacks and cells of the glass are tested by their structures, with limits of our own, and those that fail are left out of the means. A stack fails if no chain of bonds leads through its insulator, if it holds a molecule of N₂, or if it partly crystallised. A cell of the glass fails for either of the last two reasons, and also counts as partly crystallised if neighbouring cations' bond-order vectors q₆ overlap by over 0.5 on average. One with a bond between two anions is also run in r²SCAN on 2×2×2 k-points, and fails unless it has a gap of at least 0.5 eV there. Any that fail several tests are counted under only one. The method's own check against measurements was made without these tests. PET-MAD gives forces in two ways, as the gradient of its energy and by a quicker direct prediction, which needn't agree with it. The glass alone was quenched with the gradient. The stacks, and the glasses in the method's own check against measurements, were quenched with the direct forces. On average, the middles of the stacks' films are 87% as dense as the glass. The optical permittivity is from r²SCAN in VASP.", "check_against_measurements": {"summary": "This method failed its check, against internal photoemission from one group on 12 channels and photoemission from seven groups on silicon. Between channels, a change in the insulator's conduction edge over the channel's valence edge was 0.68 eV off (root mean square), where 0.5 was allowed and predicting no change gives 0.70. A change of insulator was 0.69 eV off for electrons, against 0.64, and 0.87 for holes, against 0.92. Without silica, both were about twice as far off as predicting no change. Against internal photoemission, the conduction edges of insulators other than silica lay 0.5 eV too low on silicon, on average, and 0.5 eV too high on germanium. Barriers for holes were 0.7 eV too high on average, and Al₂O₃'s and HfO₂'s on silicon 0.9 to 2.3 eV too high. Nine of the alloy channels weren't compared, SiGe among them. The channel's gap, which the barrier for electrons subtracts, is unchecked, as are the density, the permittivity and the bonds.", "properties": {}}, "caveats": ["The potential feels no long-range field, and it sets where the ions near the interface end up, and so the interface's dipole. Melting eight pairs again in r²SCAN moved their mean barriers by up to 0.7 eV, and the standard errors leave that out.", "A stack has a gap if r²SCAN gives it over 0.3 eV at its one k-point. The others are averaged in, and the mean is unsound if they are the majority.", "By our own rule, a cell is partly crystallised if its cations' strongest Bragg peak is over half a perfect crystal's. Glassy ones have 0.15 to 0.4 of it, and some lie between.", "The hybrid's gaps of these glasses can miss those of real films by about 2 eV either way. Silica's is 9.9 eV against a measured 8.9 (Afanas'ev and Stesmans, 2000)."], "percent_of_stacks_with_a_gap": 100.0, "channel_gap_ev": 0.236, "values": {"electron_barrier_ev": 2.774, "hole_barrier_ev": 0.961, "insulator_gap_ev": 3.97, "density_g_cm3": 5.281, "optical_permittivity": 3.736}, "standard_errors_of_sampling": {"electron_barrier_ev": 0.167, "hole_barrier_ev": 0.058, "insulator_gap_ev": 0.14, "density_g_cm3": 0.078, "optical_permittivity": 0.028}, "standard_deviation_between_stacks_ev": 0.164, "with_the_glass_edges_from": {"r2scan": {"electron_barrier_ev": 2.254, "hole_barrier_ev": -0.073}, "hse06": {"electron_barrier_ev": 2.431, "hole_barrier_ev": 0.603}, "dielectric_dependent_pbe0_at_rest": {"electron_barrier_ev": 2.802, "hole_barrier_ev": 1.105}}, "tests_of_the_structures": {"stacks": {"calculated": 10, "passed": 10}, "cells_of_the_glass": {"calculated": 6, "passed": 4, "partly_crystallised": 2}}, "definitions": "The barrier for holes is the channel's valence edge less the insulator's, and that for electrons is the insulator's conduction edge less the channel's. By our own rule, the glass's valence edge passes over one filled level for every 20 anions, which in oxides usually puts it 0.2 to 0.7 eV under the highest, and with nitrogen can put it further. Its conduction edge passes over up to as many empty levels that are spread over fewer than ten atoms.", "run_times": ["r²SCAN and HSE06 on the channel's crystal in our DFT code (8 atoms): 52 s on 16 vCPUs (AMD EPYC).", "melt and quench of the insulator on the channel with PET-MAD, 10 runs (232 atoms): 557 to 1,295 s each on 16 vCPUs (AMD EPYC, Intel Xeon).", "r²SCAN relaxation of the stack in our DFT code, 10 runs (232 atoms): 447 to 1,431 s each on 16 vCPUs (AMD EPYC, Intel Xeon).", "melt, quench and vibrations of the glass with PET-MAD, on its energy's gradient, 6 runs (88 atoms): 2,094 to 2,319 s each on 4 vCPUs (AMD EPYC).", "r²SCAN relaxation of the glass in our DFT code, 6 runs (88 atoms): 248 to 737 s each on 16 vCPUs (AMD EPYC).", "levels of the glass in our DFT code, once with HSE06 and twice with dielectric-dependent PBE0, 6 runs (88 atoms): 301 to 802 s each on 16 vCPUs (AMD EPYC, Intel Xeon)."]}